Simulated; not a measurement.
{"formula": "Y5ScMg4", "space_group": "P4/mmm", "property": "surface energy and work function", "of": {"face": "(1 0 0)", "terminations": ["ScMg4, with 5 Y at 1.88 Å beneath it as cut", "5 Y, with ScMg4 at 1.88 Å beneath it as cut"]}, "method": {"name": "r²SCAN on a slab", "program": "dft", "known_error": "In our r²SCAN tests on four faces of Fe and Ni, work functions were 0.25 to 1.0 eV too low, and Fe's mean surface energy matched measurement; other magnets' are untested."}, "notes": ["The slab was started in the crystal's magnetic order, and no other was tried at the face.", "The surface stress is rough: in our test on one face of a metal, it went from 0.8 to 1.9 N/m with the mesh and the thickness.", "The moments are sizes, for each element's outermost atoms, however deep those lie. Each is within a sphere whose radius is about 0.4 of its atom's shortest bond, so a change in that bond at the face changes the value by that alone.", "The cut breaks 21.4 Y–Mg (3.29 to 3.32 Å), 6.7 Y–Y (3.75 Å), 5.3 Y–Sc (3.38 Å) and 1.3 Sc–Sc (3.75 Å) bonds per nm², for the two new faces together.", "The slab's two sides differ, so its energy and stress are their means, and any pair of numbers is in the order of the terminations.", "The slab is bare and stoichiometric. A learned potential (PET-OMat) chose its cut and starting positions, from which r²SCAN relaxed it, with its middle held. A reconstruction may have been missed, and no other thickness was tried.", "The remaining notes are on the crystal's structure and ground state.", "r²SCAN can give a metal moments that are too large, or that the real one lacks, and can choose the wrong order."], "values": {"mean_surface_energy_J_per_m2": 1.02, "work_function_eV": [3.44, 2.91], "mean_tensile_surface_stress_averaged_over_directions_N_per_m": 1.4, "outer_atoms_move_out_from_slab_middle_A": [{"Sc": -0.27, "Mg": 0.1}, {"Y": -0.12}], "moment_within_spheres_of_topmost_atoms_μB": [{"Sc": 0.69}, {"Sc": 0.15}], "their_moment_within_spheres_in_the_crystal_μB": [{"Sc": 0.4}, {"Sc": 0.4}]}, "structure": {"cell": {"a": 3.753, "c": 19.921}, "sites": [["Y", "1a", 0, 0, 0], ["Y", "2g", 0, 0, 0.1957], ["Y", "2g", 0, 0, 0.3947], ["Sc", "1d", 0.5, 0.5, 0.5], ["Mg", "2h", 0.5, 0.5, 0.0982], ["Mg", "2h", 0.5, 0.5, 0.2949]], "relaxed_in": "r²SCAN", "starting_structure": "a calculated one from the Alexandria database", "slab": {"atoms": 60, "thickness_A": 11.3, "surface_cell": {"a": 3.75, "b": 39.84, "gamma": 90.0}}}, "ground_state": {"method": "r²SCAN", "program": "dft", "energy_above_hull_meV_per_atom": 21, "magnetic_order": "antiferromagnetic"}, "notes_on_the_results": {"notes": ["Another cut of this face gives 1.06 J/m², as the mean of its two sides."]}, "run_times": {"this_property": ["The learned potential PET-OMat, first guess at the structure, which DFT may not use (20 atoms): 12 s on 4 vCPUs (AMD EPYC).", "The learned potential PET-OMat, screening and relaxations of candidate slabs, 4 runs: from 24 s (at most 96 atoms, 1 face) to 3.2 min (at most 96 atoms, 11 faces) on 16 vCPUs (Intel Xeon), summing to 5.4 min.", "r²SCAN relaxation in a fixed cell, 8 runs (spin-polarised, cell with vacuum): from 3.5 min (20 atoms, 100 k-points, 4 steps) to 55 min (60 atoms, 10 k-points, 6 steps) on 16 vCPUs (Intel Xeon), summing to 2.1 h.", "r²SCAN single point, 9 runs (spin-polarised): from 81 s (20 atoms, 450 k-points) to 40 min (60 atoms, 30 k-points, cell with vacuum) on 16 vCPUs (Intel Xeon), summing to 1.9 h.", "Together these used 66 vCPU-hours.", "These runs were for 6 cuts of its faces together."]}}